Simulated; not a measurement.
{"step": "SiH2I2* → SiH2I* + I*", "covered_by": "PF3*, 7 in the cell, or 4.4 a nm²", "face": "IrSi(011)", "about": "Part of a network of reactions for the thermal atomic layer deposition of IrSi on itself. The slab was cut from the crystal at rev-vdW-DF2's lattice (a = 5.556, b = 3.295, c = 6.265 Å), and is 7.4 Å thick, with its lowest 50% of atoms held and Si outermost. In rev-vdW-DF2 it had the lowest surface energy, by only 1 to 3%, of 38 endings of 9 low-index faces that aren't polar, each in its smallest cell, at chemical potentials midway between those of the film's equilibria with its two neighbouring solids. In rev-vdW-DF2's tests of this slab with Cl, CO and an adatom, a finer k-mesh than the energies' moved an energy of adsorption by up to 0.03 eV (1.6%), and more held layers by 0.07 eV (4.1%), where the percentages are of those energies' mean size.", "method": "Plane-wave PAW DFT in our DFT code. rev-vdW-DF2 made the structures and vibrations, from starts that learned potentials proposed, and r²SCAN+rVV10, optB88-vdW and RPBE are single points on those structures. optB88-vdW is close kin to rev-vdW-DF2, so their agreement shows little. RPBE has no dispersion, so it binds large fragments too weakly, to the slab and to each other. A star marks what is adsorbed. Energies are electronic, with no zero-point energy unless they say so. PET-MAD ran with D3 dispersion. The slab is Ir48Si48, with its lowest 48 atoms held, in a cell of 1.57 nm² by 27.5 Å, with a dipole correction. Its k-mesh is 2×2 shifted for structures and 2×2 shifted for energies, which are extrapolated from a Gaussian smearing of 0.2 eV. Each energy had a search for lower electronic states. rev-vdW-DF2's also tested for a magnet, and the other methods have spin only where it found one. In a bond or a structure the slab's atoms are marked (s) and the layer's (l), and z is from the slab's highest atom under the layer alone. Atoms count as bonded within 1.22 times the sum of their covalent radii plus 0.1 Å, and hollows of different stacking aren't told apart. Wavenumbers are with the slab held still, so by the reduced mass the stretch of a bond to one of its atoms is too low, by up to about half where that atom is much the lighter. The layer is held still too, so the stretch of a heavy atom's bond to one of its light atoms can be several times too low. The layer's copies are spectators, and whatever the equation names is added to them. Every structure has that same count, which stay whole on the slab but are arranged anew, and its energy is taken against the layer alone, as its own search arranged it, which needn't be the lowest way. What is added can squeeze the spectators into the rest of a small cell, which can cost more than on a wide face at this coverage. Only a metal atom that is added, bare or in a complex, may bond to spectators, and not if one of its ligands is their like. Any other bond to one counts as another species, and so as another step. Whether such a layer would form, or last at a process's temperature, isn't tested here. Each reactant and product is at its lowest found, in a cell of its own with the whole layer. But SiH2I2* was sought by landing the free molecule, so a lower form may lie behind a barrier. A path may pass through such a form, and the values still count from the given one.", "the_layer_alone_in_rev-vdW-DF2": {"copies_by_their_bonds": {"P to 1 Ir": 7}}, "search": "The learned potential PET-MAD began 18 scans and 40 guesses with the bonds half made, tried tops in 80 further arrangements of the spectators, and refined the lowest. DFT tried 2 of its lowest paths, and a lower one may exist. Moves between sites, of the spectators too, are taken to be faster than the step.", "known_errors": ["Against 15 barriers of small molecules on Ru, Rh, Ir and NiAl, derived from measurements (three are those of functionals that match molecular beams, one of them RPBE), the mean absolute error was 0.41 eV (46% of the mean size) in rev-vdW-DF2, 0.50 (55%) in r²SCAN+rVV10, 0.35 (39%) in optB88-vdW and 0.16 (18%) in RPBE. On average rev-vdW-DF2 put the 7 from the gas 0.56 eV (77%) too low, the 5 splittings on the surface 0.29 eV (31%) too low and the 3 recombinations 0.28 eV (22%) too high. In rev-vdW-DF2, 29 differences between them of over 0.2 eV (0.87 on average) were 58% off, and 86% had the right sign. So rev-vdW-DF2 missed our pass mark (0.2 eV and 25%, with differences under 50% off and 85% right in sign). RPBE met it. Trends between faces are barely tested. No measured case had a halogen, a precursor or a large ligand, or was on Mo or a silicide.", "That check is of clean faces. Among spectators only two values were checked, water's binding among O on Ru and CO's barrier to burning among O on Rh (with 0.44 of a layer, against the measured 0.5), and the mean absolute error was 0.18 eV (20% of the mean size) in rev-vdW-DF2, 0.33 (37%) in r²SCAN+rVV10, 0.18 (21%) in optB88-vdW and 0.27 (30%) in RPBE. These are too few for a pass.", "A lower arrangement may exist. A fragment that is no step's reactant has seldom had such a start.", "Of 161 random states and tops on covered faces, a search twice as long from another seed found one lower by over 0.1 eV for 29 (18%), by 1.12 eV at most, and only a higher one for 25. It found one for 1 of the 2 that had none.", "In 14 random cases with no spin in the narrower cells, VASP's r²SCAN+rVV10 gave the saddles' heights over their two ends within 0.008 eV of this program's on average (1.0% of their mean size), and 0.04 eV at worst."], "outcome": "The top is a saddle that was converged on DFT's forces, with a negative curvature along its mode. DFT relaxations from its two sides gave the structures before and after it. Those could stop at 0.05 eV/Å, so either may be a shelf and no true minimum.", "top_above_the_reactants_eV": {"covered": {"rev-vdW-DF2": 1.24, "r²SCAN+rVV10": 1.16, "optB88-vdW": 1.42, "RPBE": 2.59, "range": "1.43 eV, 89% of their mean size (0.26 eV without RPBE)"}}, "top_above_the_free_molecule_eV": {"covered": {"rev-vdW-DF2": 0.88, "r²SCAN+rVV10": 0.74, "optB88-vdW": 0.88, "RPBE": 2.79, "range": "2.05 eV, 155% of their mean size (0.14 eV without RPBE)", "signs": "agree"}}, "top_above_the_products_eV": {"covered": {"rev-vdW-DF2": 1.46, "r²SCAN+rVV10": 1.65, "optB88-vdW": 1.54, "RPBE": 1.65, "range": "0.19 eV, 12% of their mean size (0.19 eV without RPBE)"}}, "reaction_energy_eV": {"covered": {"rev-vdW-DF2": -0.23, "r²SCAN+rVV10": -0.49, "optB88-vdW": -0.12, "RPBE": 0.94, "range": "1.43 eV, 321% of their mean size (0.37 eV without RPBE)", "signs": "differ, but only by RPBE's"}, "clean": {"rev-vdW-DF2": -1.94, "r²SCAN+rVV10": -2.22, "optB88-vdW": -1.77, "RPBE": -1.88}}, "rates": {"about": "By transition-state theory, at kT/h over the highest in free energy of the top and the two sides, with no tunnelling, diffusion or count of equivalent paths. Where two fragments meet, a constant is per site, and is to be multiplied by both coverages. The adsorbate's atoms vibrate harmonically on a rigid slab, with imaginary modes and those under 50 cm⁻¹ raised to that, which understates the entropy of what is loosely bound. They leave out the layer's own vibrations and the entropy of its arrangements.", "°C": [200, 300, 400], "forward": {"rev-vdW-DF2_zero_point_change_to_the_top_eV": -0.02, "rev-vdW-DF2_prefactor_over_the_top_at_300_°C_per_s": "2.8e+11", "log10_rate_constant_per_s": {"rev-vdW-DF2": [-1.5, 0.7, 2.3], "r²SCAN+rVV10": [-0.7, 1.4, 2.9], "optB88-vdW": [-3.4, -0.8, 1.0], "RPBE": [-16.0, -11.2, -7.8], "range": [15.3, 12.6, 10.7], "range_without_RPBE": [2.7, 2.2, 1.9]}}, "backward": {"rev-vdW-DF2_zero_point_change_to_the_top_eV": 0.01, "rev-vdW-DF2_prefactor_over_the_top_at_300_°C_per_s": "1.6e+12", "log10_rate_constant_per_s": {"rev-vdW-DF2": [-3.5, -0.7, 1.2], "r²SCAN+rVV10": [-5.5, -2.4, -0.2], "optB88-vdW": [-4.3, -1.4, 0.6], "RPBE": [-5.5, -2.4, -0.2], "range": [2.0, 1.7, 1.4], "range_without_RPBE": [2.0, 1.7, 1.4]}}, "from_the_gas": {"about": "Of an ideal gas that is trapped at every collision, and then either leaves or takes this step, on 15 sites a nm². It assumes a free way to where the path begins, which may be a ready hole in the layer, so the real chance may be orders of magnitude lower.", "collisions_per_site_and_s_at_10_Pa": [4800.0, 4400.0, 4000.0], "log10_chance_per_collision_if_the_way_in_is_free": {"rev-vdW-DF2": [-15.2, -13.4, -12.1], "r²SCAN+rVV10": [-13.7, -12.2, -11.1], "optB88-vdW": [-15.3, -13.5, -12.2], "RPBE": [-35.6, -30.3, -26.5], "range": [21.9, 18.1, 15.4], "range_without_RPBE": [1.6, 1.3, 1.1]}}}, "in_rev-vdW-DF2": {"apart": {"SiH2I2*": "it lies clear of the slab", "I*": "I to 1 Si", "SiH2I*": "Si to 1 Si; H to 1 Si"}, "along_the_path": {"before": {"eV_against_the_top_on_the_structures_mesh": -1.19, "parting_I1–Si2_Å": 2.47, "bonded": "no bond to the slab"}, "top": {"eV_against_the_top_on_the_structures_mesh": 0.0, "parting_I1–Si2_Å": 2.64, "bonded": "I to 1 Ir; Si to 1 Si; H to 1 Si"}, "after": {"eV_against_the_top_on_the_structures_mesh": -0.62, "parting_I1–Si2_Å": 3.46, "bonded": "I to 2 Ir and 1 Si; Si to 1 Ir and 1 Si; H to 1 Si"}}, "at_the_top": {"bonds_to_the_slab_Å": {"I1–Ir(s)": [2.73], "Si2–Si(s)": [2.72], "H4–Si(s)": [1.77]}, "own_bonds_Å": {"I1–Si2": 2.64, "Si2–H3": 1.48, "Si2–H4": 1.58, "Si2–I5": 2.52}, "bader_charge_e": 0.04, "bader_charges_e": {"I1": -0.06, "Si2": 1.77, "H3": -0.59, "H4": -0.67, "I5": -0.41}, "work_function_eV": {"the_layer_alone": 5.32, "with_it": 5.28}, "wavenumbers_cm-1": "99i 24 33 66 91 112 155 243 271 576 741 786 1077 1612 2163", "to_the_nearest_spectators_Å": ["H4–F(l) 2.43", "Si2–F(l) 2.91", "H3–F(l) 2.96"], "structure_Å": "I1 0.00 0.00 1.80; Si2 -2.49 -0.72 2.29; H3 -3.62 -1.67 2.36; H4 -3.08 0.67 1.84; I5 -2.21 -0.39 4.76; Ir(s) -0.92 0.85 -0.63; Si(s) -3.25 0.66 0.08; F(l) -4.33 2.61 2.62; F(l) -2.14 -3.56 2.83; F(l) -4.68 -4.37 2.97"}}, "notes": ["SiH2I2* is bound differently on the clean face (I to 1 Si), so the two faces' values are of unlike states.", "On the clean face, the saddle's mode hardly changes the reacting Si–I distance, so it's mainly another motion, such as a turn, a slide or an approach to the slab.", "In RPBE the reactant lies above the free molecule at this structure, so barriers and rates from that state mean little there."], "doubts": ["Some of these results are doubtful; see the notes after them."], "notes_on_the_results": {"doubts": ["In rev-vdW-DF2 1 of 5 starts of SiH2I2* on the clean face didn't stay as they were. The lowest of those became SiHI2* + H*, 1.28 eV below the given state, which may be short-lived.", "On PET-MAD 29 of 112 starts of SiH2I2* on the clean face broke up, so it may split as it lands. Its state is only the lowest that stayed whole.", "In rev-vdW-DF2 1 of 5 starts of SiH2I* didn't stay as they were. The lowest of those bonded to a spectator, or changed or pushed off one, 0.40 eV below the given state, which may be short-lived.", "In rev-vdW-DF2 1 of 4 starts of SiH2I* on the clean face didn't stay as they were. The lowest of those became SiH2* + I*, 0.14 eV below the given state, which may be short-lived."]}, "run_times": ["a search for a fragment's layers with the learned potential PET-MAD (144 atoms): 4,819 s on 16 vCPUs (AMD EPYC).", "anneals by molecular dynamics, and relaxations with a learned potential, and not DFT (124 atoms): 102 s on one shared H100.", "relaxations with a learned potential, and not DFT (124 atoms): 2 s on one shared H100.", "rev-vdW-DF2 relaxation of a slab in our DFT code, 5 runs (124 atoms): 164 to 393 s each on 16 vCPUs (AMD EPYC, Intel Xeon).", "rev-vdW-DF2 single point on a slab in our DFT code, with a search for lower electronic states, 4 runs (124 to 129 atoms): 40 to 1,029 s each on 16 vCPUs (AMD EPYC, Intel Xeon).", "a search for a fragment's poses with the learned potential PET-MAD (101 atoms): 644 s on 16 vCPUs (AMD EPYC).", "a search for a step's saddles with the learned potential PET-MAD, 2 runs (101 to 129 atoms): 1,953 to 2,208 s each on 16 vCPUs (AMD EPYC, Intel Xeon).", "a search for a fragment's poses among spectators with the learned potential PET-MAD (129 atoms): 592 s on 16 vCPUs (Intel Xeon).", "rev-vdW-DF2 search for a saddle and its ends in our DFT code, with the learned potential PET-MAD choosing the steps (129 atoms): 2,073 s on 16 vCPUs (Intel Xeon).", "r²SCAN+rVV10 single point on a slab in our DFT code, with a search for lower electronic states, 2 runs (124 to 129 atoms): 326 to 512 s each on 16 vCPUs (Intel Xeon).", "optB88-vdW single point on a slab in our DFT code, with a search for lower electronic states, 2 runs (124 to 129 atoms): 51 to 70 s each on 16 vCPUs (AMD EPYC).", "RPBE single point on a slab in our DFT code, with a search for lower electronic states, 2 runs (124 to 129 atoms): 39 to 89 s each on 16 vCPUs (AMD EPYC, Intel Xeon).", "rev-vdW-DF2 force constants of an adsorbate by finite differences in our DFT code (129 atoms): 1,110 s on 16 vCPUs (Intel Xeon)."]}